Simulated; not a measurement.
{"formula": "V3Rh", "space_group": "Pm-3n", "property": "core-level shift in X-ray photoemission", "of": {"line": "V 2p", "reference": "vanadium, in space group 229"}, "method": {"name": "r²SCAN without spin–orbit coupling, with a core electron lifted to the Fermi level on one atom in a supercell of 32 atoms, and the valence electrons relaxed (ΔSCF). Our own script subtracts the reference crystal's result", "program": "VASP 6.6.1", "known_error": "In our tests on 43 lines of metals it missed the measured shifts by 0.3 eV on average, and Pd's and Pt's in intermetallics were about 0.6 too high."}, "notes": ["A positive shift is a higher binding energy than the reference's. The initial-state part is from the level's depth in the ground state, and the screening part is positive where the hole is screened less well than in the reference. Satellites, vibrations and surfaces are left out.", "The level's depth is from the crystal's own cell, and the screening part from two runs of the supercell with the same settings, with the hole and without. There the hole's atom is a species of its own, and the others may have softer PAW files.", "The reference was calculated at its measured structure."], "values": {"binding_energy_from_the_fermi_level_eV": 512.67, "binding_energy_shift_eV": 0.57, "initial_state_part_eV": 0.52, "screening_part_eV": 0.04, "counted_from": "the Fermi level", "reference_counted_from": "the Fermi level"}, "structure": {"cell": {"a": 4.747}, "sites": [["V", "6c", 0.25, 0, 0.5], ["Rh", "2a", 0, 0, 0]], "relaxed_in": "r²SCAN", "starting_structure": "a measured one from the Crystallography Open Database"}, "ground_state": {"method": "r²SCAN", "program": "our DFT code", "energy_above_hull_meV_per_atom": 0, "magnetic_order": "none"}, "run_times": {"this_property": ["VASP, r²SCAN ground state with its core levels, 2 runs: 14 s (1 atom, 25×25×25 k-mesh) and 2.0 min (8 atoms, 864 k-points) on 16 vCPUs (AMD EPYC).", "VASP, r²SCAN ΔSCF core-level binding energy from a ground state and a core-hole run, 2 runs (4×4×4 k-mesh): 2.9 min (27 atoms) and 9.4 min (32 atoms) on 16 vCPUs.", "Together these used 3.9 vCPU-hours.", "Its runs, timed or not, include those on its reference."]}}